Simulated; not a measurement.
{"formula": "Ga2SiS", "space_group": "I-42d", "property": "lattice thermal conductivity", "of": {"temperature_K": 300}, "method": {"name": "the phonons' Boltzmann equation with three-phonon, four-phonon and isotope scattering, and wave-like tunnelling between branches, on forces from r²SCAN", "program": "The DFT code, phono3py 4.13 and FourPhonon 1.3, with our own scripts for the force constants", "known_error": "In our test of r²SCAN near 300 K on 44 crystals that are bonded in three dimensions, it lay typically 13% above single crystals' measured values and 50% above polycrystals', and one in ten was off by a factor of 2."}, "notes": ["The crystal is taken as perfectly ordered, and any mixing of its elements on one kind of site, as in a solid solution, would usually lower the conductivity, and greatly if their masses differ widely.", "The conductivity is a mean over directions, for the perfect lattice as it is at 0 K, whether or not that survives to this temperature.", "The force constants were fitted to the forces in 140 randomly displaced supercells, with Born charges found by perturbation theory with r²SCAN.", "The strongest bonds set the cubic forces' share, which says little of a loosely held atom.", "The carriers' medians are weighted by the heat that each mode carries, and that of the free path needn't be the product of the other two. These medians follow whichever modes still carry the heat, so more scattering can raise them.", "Branches are counted from the lowest at each wavevector.", "The phonons' mesh has 1,210 wavevectors, and a listed mode's share of the heat is that of all its equivalent wavevectors together. The modes nearest Γ also stand for the longer waves that the mesh misses, so their shares, and those of the lowest frequencies, depend on the mesh.", "Tunnelling between branches is in the conductivity, and is left out of the shares of the heat and of the medians.", "The grains' walls are taken to scatter every phonon. The values by axis within one grain have the bulk crystal's tunnelling.", "Wavevectors q are in the reciprocal axes of the conventional cell.", "The remaining notes are on the crystal's structure and ground state.", "The gap in r²SCAN is typically 20 to 30% too narrow, by our tests."], "values": {"conductivity_W_per_m_K": 13, "conductivity_by_axis_W_per_m_K": {"a": 13, "b": 13, "c": 13}, "isotopically_pure_conductivity_W_per_m_K": 13, "conductivity_in_100_nm_grains_W_per_m_K": 5.5, "conductivity_by_axis_within_one_100_nm_grain_W_per_m_K": {"a": 5.5, "b": 5.5, "c": 5.3}, "frequency_below_which_heat_is_carried_in_100_nm_grains_cm-1": {"50%": 68, "90%": 130}, "percent_of_heat_by_the_lowest_three_branches_in_100_nm_grains": 66, "lattice_thermal_diffusivity_mm2_per_s": 7.6, "isochoric_heat_capacity_MJ_per_m3_K": 1.72, "heat_carriers": {"median_free_path_nm": 180, "median_speed_km_per_s": 3.0, "median_lifetime_ps": 61, "percent_of_heat_capacity_that_carries_half_the_heat": 0.77}, "frequency_below_which_heat_is_carried_cm-1": {"50%": 46, "90%": 109}, "percent_of_heat_by_frequency_cm-1": {"0 to 40": 33, "40 to 60": 32, "60 to 80": 17, "80 to 100": 5, "100 to 120": 6, "120 to 140": 3, "over 140": 3}, "percent_of_heat_by_branch": {"1": 34, "2": 23, "3": 26, "4": 1, "5": 2, "6": 2, "7 to 24": 11}, "modes_that_carry_the_most_heat": [{"branch": 3, "at": "q = (1/11, 0, 0)", "equivalent_wavevectors": 4, "frequency_cm-1": 28, "speed_km_per_s": 5.2, "lifetime_ps": 220, "percent_of_heat": 6.4}, {"branch": 3, "at": "q = (1/11, 0, 1/5)", "equivalent_wavevectors": 8, "frequency_cm-1": 46, "speed_km_per_s": 5.5, "lifetime_ps": 74, "percent_of_heat": 4.3}, {"branch": 1, "at": "q = (1/11, 0, 1/5)", "equivalent_wavevectors": 8, "frequency_cm-1": 22, "speed_km_per_s": 2.6, "lifetime_ps": 310, "percent_of_heat": 4.3}, {"branch": 3, "at": "q = (1/11, 1/11, 0)", "equivalent_wavevectors": 4, "frequency_cm-1": 45, "speed_km_per_s": 5.6, "lifetime_ps": 92, "percent_of_heat": 2.7}, {"branch": 3, "at": "q = (0, 0, 1/5)", "equivalent_wavevectors": 2, "frequency_cm-1": 32, "speed_km_per_s": 5.3, "lifetime_ps": 160, "percent_of_heat": 2.7}, {"branch": 2, "at": "q = (1/11, 1/11, 1/5)", "equivalent_wavevectors": 8, "frequency_cm-1": 29, "speed_km_per_s": 2.7, "lifetime_ps": 160, "percent_of_heat": 2.2}, {"branch": 1, "at": "q = (2/11, 1/11, 1/5)", "equivalent_wavevectors": 16, "frequency_cm-1": 38, "speed_km_per_s": 2.8, "lifetime_ps": 85, "percent_of_heat": 2.0}, {"branch": 1, "at": "q = (1/11, 1/11, 1/5)", "equivalent_wavevectors": 8, "frequency_cm-1": 28, "speed_km_per_s": 2.8, "lifetime_ps": 130, "percent_of_heat": 1.8}], "heat_capacity_weighted_anharmonic_linewidth_percent_of_frequency": 1.5, "cubic_forces_at_classical_thermal_displacements_percent_of_harmonic": 17, "four_phonon_percent_of_heat_carrying_phonons_scattering": 9, "tunnelling_percent_of_conductivity": 2}, "structure": {"cell": {"a": 5.536, "c": 11.236}, "sites": [["Ga", "8d", 0.2392, 0.25, 0.125], ["Si", "4a", 0, 0, 0], ["S", "4b", 0, 0, 0.5]], "relaxed_in": "r²SCAN", "starting_structure": "a calculated one from the Alexandria database"}, "ground_state": {"method": "r²SCAN", "program": "dft", "energy_above_hull_meV_per_atom": 51, "magnetic_order": "none"}, "notes_on_the_results": {"notes": ["The conductivity would be 10% higher without four-phonon scattering, and unchanged in the relaxation-time approximation.", "Our own correction for the longest sound waves, which phono3py's mesh samples poorly, gives 13% of the conductivity.", "Tunnelling isn't calculated again for the mean values without four-phonon scattering, with one isotope of each element and in grains, but is held at 0.20 W/(m K).", "By the fitted force constants, the lowest optical mode at Γ is 85 cm⁻¹, with 88% of its kinetic energy on Ga; and the lowest mode of the waves that double the cell, at q = (1/2, 1/2, 0), is 68 cm⁻¹, moving the atoms mostly perpendicular to c, with 77% of its kinetic energy on Ga and 13% on S.", "A separate calculation of its harmonic spectrum, by frozen waves, found no imaginary mode at its own wavevectors."]}, "run_times": {"this_property": ["Drawing of randomly displaced supercells: 1 s on 4 vCPUs (Intel Xeon).", "r²SCAN single point, 66 runs: from 6 s (40 atoms, 9 k-points) to 17 s (40 atoms, 24 k-points) on 16 vCPUs (AMD EPYC), summing to 12 min.", "r²SCAN single point, 78 runs: from 11 s (24 atoms, 9 k-points) to 30 s (32 atoms, 12 k-points) on 4 vCPUs (AMD EPYC), summing to 27 min.", "r²SCAN DFPT permittivity and Born charges with their ground state (8 atoms, 5×5×5 k-mesh, 9×9×9 k-mesh for the density and further k-points of its own for the field's response): 36 s on 16 vCPUs (AMD EPYC).", "phono3py and FourPhonon, phonon Boltzmann transport with three-phonon scattering and randomly sampled four-phonon processes, after a fit of force constants to given forces (8 atoms, 1,210 three-phonon q-points): 2.7 min on 16 vCPUs (Intel Xeon).", "Together these used 5.8 vCPU-hours."]}}